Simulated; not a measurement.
{"formula": "La3Cu3Sb4", "space_group": "I-43d", "property": "band gap's change with temperature", "method": {"name": "the non-adiabatic theory of Allen, Heine and Cardona, with r²SCAN's electrons and harmonic phonons from displaced atoms in a supercell, and a learned potential's thermal expansion", "program": "VASP 6.6.1, with our DFT code for the Born charges, the electronic permittivity and the expansion's effect on the gap; UPET 0.3.1 for the learned potentials; phonopy 4.13.0 to test the phonons; and our own scripts for the force constants, the longest polar waves, Fröhlich's estimate and the expansion", "known_error": "In our tests on tetrahedral group IV, III–V and II–VI semiconductors, 12 slopes near 300 K were typically 12% off measurement, mostly too gentle, and 15 zero-point shifts 40% off (most against the values in Miglio et al., arXiv:2011.12765), mostly too large in size, but other crystals may err far more: in LiH the method missed nearly all of the gap's measured fall from 0 to 300 K."}, "notes": ["Each shift, and each change of the cell, is from the static crystal, whose atoms are at rest. A band edge's shift is positive upward in energy. The edges' wave vectors are the ground state's, and a real or warm crystal may order its valleys otherwise. Excitons, spin–orbit coupling and the phonons' anharmonicity are left out.", "The thermal expansion is by the quasi-harmonic approximation to first order, in the learned potential PET-MAD, on a structure that the potential relaxed and DFT didn't. Its strains are put on the cell that is given, and DFT gives their effect on the gap.", "Such potentials' expansions are typically 10 to 20% off measurement, and sometimes far more.", "The phonons were calculated in one supercell, of 40 atoms and with one wave vector for its electrons, and interpolated to a mesh of 10×10×10, with a correction for longer polar waves.", "r²SCAN puts the empty f bands of La too low, so its conduction edge may have more f character than the real one, and shift differently.", "With Sb, spin–orbit coupling can change an edge and its shift.", "The real gap of some compounds of Cu widens with warming. If this is such a crystal, even the slope's sign may be wrong. After our tests, and with our DFT code, this method gave PbTe +0.03 meV/K in all and −0.08 at a fixed lattice, against a measured +0.3 to +0.5 (quoted in arXiv:1809.02643).", "Fröhlich's binding, αħω, is what the field of the polar phonons alone would give a carrier at its band edge, and is only for comparison. Its mass is the square of the mean of √m over directions and over the edge's bands, a polar phonon's energy from the edge.", "A band edge's k is in the reciprocal vectors of the cell that is given.", "The gap at 300 K is the ground state's gap without spin–orbit coupling plus the shift, so it has that gap's error."], "caution": "Some of these results are doubtful; see the notes after them.", "structure": {"cell": {"a": 9.888}, "sites": [["La", "12a", 0.375, 0, 0.25], ["Cu", "12b", 0.875, 0, 0.25], ["Sb", "16c", 0.0779, 0.0779, 0.0779]], "relaxed_in": "r²SCAN", "starting_structure": "a calculated one from the Materials Project"}, "values": {"slope_at_300_K_meV_per_K": -0.22, "zero_point_shift_meV": -29, "shift_at_300_K_meV": -80, "change_from_0_to_300_K_meV": -51, "band_gap_at_300_K_in_r²SCAN_eV": 0.34, "by_vibrations_at_a_fixed_lattice": {"slope_at_300_K_meV_per_K": -0.21, "zero_point_shift_meV": -28, "shift_at_300_K_meV": -75}, "by_thermal_expansion": {"slope_at_300_K_meV_per_K": -0.01, "zero_point_shift_meV": -1, "shift_at_300_K_meV": -5}, "valence_edge_at_a_fixed_lattice": {"at": "a point near k = (0.16, 0.01, 0)", "slope_at_300_K_meV_per_K": 0.12, "zero_point_shift_meV": 18, "shift_at_300_K_meV": 45}, "conduction_edge_at_a_fixed_lattice": {"at": "Γ", "slope_at_300_K_meV_per_K": -0.09, "zero_point_shift_meV": -9, "shift_at_300_K_meV": -30}, "frohlich_coupling": {"hole": 0.26, "electron": 0.14}, "frohlich_binding_meV": {"hole": 4, "electron": 2}, "frohlich_mass_m_e": {"hole": 0.92, "electron": 0.25}, "mean_electronic_permittivity": 21.7, "mean_static_permittivity": 27.4, "mean_polar_phonon_meV": 17, "mean_phonon_meV": 15, "rms_displacement_along_one_axis_pm": {"Cu": {"0 K": 4.7, "300 K": 9.7}, "Sb": {"0 K": 3.6, "300 K": 7.9}, "La": {"0 K": 3.6, "300 K": 8.4}}, "volume_change_in_a_learned_potential_percent": {"0 K": 0.34, "300 K": 1.38}}, "ground_state": {"method": "r²SCAN", "program": "our DFT code", "energy_above_hull_meV_per_atom": 0, "band_gap_eV": 0.42, "band_gap_with_spin_orbit_eV": 0.32, "magnetic_order": "none"}, "notes_on_the_results": {"notes": ["A second learned potential, PET-OMat, gives its own expansion, likewise of a structure that it relaxed, which moves the gap by 0 meV at 0 K and 0 meV at 300 K, with a slope of +0.001 meV/K.", "Halving that mesh moves the shifts at 0 and 300 K by 2 and 1 meV, and the slope by 0.01 meV/K.", "The valence edge's shift was taken 0.10 Å⁻¹ from it, at the nearest point that the sums' meshes hold, which makes it less sure.", "The gap is narrower than any on which the supercell's one wave vector has been tested, so that may screen the vibrations wrongly.", "In VASP's runs for the vibrations, the gap between the wave vectors of the ground state's edges is 0.41 eV before any shift.", "The remaining notes are on the crystal's structure and ground state.", "The ground state's band edges weren't searched for again with spin–orbit coupling, so its gap with that may be too wide.", "In r²SCAN, a gap as narrow as this crystal's is often half the real one, or less."]}, "run_times": {"this_property": ["Our DFT code, r²SCAN single point, 8 runs (20 atoms, 5×5×5 k-mesh): 39 to 47 s each on 4 vCPUs (AMD EPYC), summing to 5.7 min.", "Our DFT code, r²SCAN DFPT permittivity and Born charges with their ground state (20 atoms, 5×5×5 k-mesh, further k-points of its own for the field's response): 5.9 min on 4 vCPUs (Intel Xeon 6975P-C).", "The learned potential PET-MAD, relaxation, and quasi-harmonic phonons in supercells (20-atom unit cell): 2.0 min on 4 vCPUs (AMD EPYC).", "Our DFT code, r²SCAN single point with band energies, 14 runs (20 atoms, 4×4×4 k-mesh): from 36 s to 48 s (both of those: bands at 8 k-points) on 4 vCPUs (AMD EPYC), summing to 10 min.", "The learned potential PET-OMat, relaxation, and quasi-harmonic phonons in supercells (20-atom unit cell): 81 s on 4 vCPUs (AMD EPYC).", "Our DFT code, r²SCAN single point with band energies (20 atoms, 4×4×4 k-mesh, bands at 1 k-point): 28 s on 4 vCPUs (AMD EPYC)."]}}